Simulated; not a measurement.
{"formula": "Ag2CdGeS4", "space_group": "I-42m", "property": "effective masses", "method": {"name": "r²SCAN without spin–orbit coupling or phonons, as the bare bands' conductivity masses, averaged over each edge's carriers at 300 K", "program": "The DFT code and BoltzTraP2 26.3.1"}, "notes": ["A carrier's mass is the harmonic mean over directions.", "The distance to the next band is the least at one k-point, among the states within 0.1 eV of the edge.", "Spin–orbit coupling splits a degenerate valence top, and can make the holes' density-of-states mass lighter.", "The remaining notes are on the crystal's structure and ground state.", "r²SCAN puts Cu's and Ag's filled d levels too high, so such a compound's gap is typically 0.6 to 1.1 eV too narrow, and can close."], "caution": "Some of these results are doubtful; see the notes after them.", "structure": {"cell": {"a": 5.608, "c": 11.711}, "sites": [["Ag", "4d", 0, 0.5, 0.25], ["Cd", "2a", 0, 0, 0], ["Ge", "2b", 0, 0, 0.5], ["S", "8i", 0.2248, 0.2248, 0.3847]], "relaxed_in": "r²SCAN", "starting_structure": "a calculated one from the Alexandria database"}, "values": {"electron_mass_mₑ": 0.17, "electron_masses_by_direction_mₑ": {"in the ab plane": 0.17, "along c": 0.2}, "electron_density_of_states_mass_mₑ": 0.17, "effective_density_of_conduction_states_at_300_K_per_cm3": 1.7e+18, "conduction_bottom_at": "Γ", "distance_to_the_next_conduction_band_eV": 2.02, "hole_mass_mₑ": 1.0, "hole_masses_by_direction_mₑ": {"in the ab plane": 1.1, "along c": 1.0}, "hole_density_of_states_mass_mₑ": 2.1, "effective_density_of_valence_states_at_300_K_per_cm3": 7.4e+19, "valence_top_at": "Γ", "distance_to_the_next_valence_band_eV": 0.0}, "ground_state": {"method": "r²SCAN", "program": "dft", "energy_above_hull_meV_per_atom": 15, "magnetic_order": "none"}, "notes_on_the_results": {"notes": ["Two bands meet at the valence top.", "The gap of these bands, 0.96 eV, is well under HSE06's with spin–orbit coupling, 1.61, so a light band's mass is probably too light.", "The remaining notes are on the crystal's structure and ground state.", "The crystal lies 15 meV per atom above another structure of this formula, one from the Materials Project in space group Pna2_1."], "on_the_method": {"known_error": "These bands' gap is far from HSE06's, which our tests don't cover, and a light band's mass can then be off by a factor of two or more."}}, "run_times": {"this_property": ["r²SCAN single point with band energies, 2 runs (8 atoms, 147 k-points): 7 s (bands at 38 k-points) and 10 s (bands at 58 k-points) on 4 vCPUs (AMD EPYC).", "r²SCAN single point with band energies, 4 runs (8 atoms, 147 k-points): from 14 s (bands at 250 k-points) to 20 s (bands at 189 k-points) on 16 vCPUs, summing to 68 s.", "BoltzTraP2, band interpolation and Boltzmann transport (8 atoms, 4 bands, 511 irreducible k-points): 14 s on 4 vCPUs (AMD EPYC).", "Together these used 20 vCPU-minutes."]}}